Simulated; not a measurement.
{"formula": "OsTe2", "space_group": "Pnnm", "property": "point defect", "of": {"defect": "Br on Te's site"}, "method": {"name": "HSE06 supercell at one k-point, with the atoms held where r²SCAN left them after a search in PBEsol, and corrected for its size", "program": "VASP 6.6.1, with our DFT code for the band gap and the permittivities, and pydefect 0.10.1 for the correction"}, "notes": ["Charges from +1 to −1 were calculated, in a supercell of 48 atoms whose images lie 10.6 Å apart. There, at one mean-value k-point, away from Γ, VASP relaxed twelve defect structures with PBEsol, and then, with r²SCAN, the best at each charge that the defect held. A relaxation stops, often at its first step in the second functional, once it is predicted to gain under 4 meV more in the first or 8 meV in the second, and that gain is counted. One that runs out of steps may have up to 50 meV left. The size correction (after Kumagai and Oba) uses a static permittivity of 18 to 27 by axis.", "Only the nearest neighbours are listed, so longer bonds may be left out."], "caution": "The crystal's structure or ground state is in some doubt; see the notes after the results.", "structure": {"cell": {"a": 5.32, "b": 6.436, "c": 4.072}, "sites": [["Os", "2a", 0, 0, 0], ["Te", "4g", 0.2224, 0.367, 0]], "relaxed_in": "r²SCAN", "starting_structure": "a calculated one from the Materials Cloud three-dimensional crystals database, as copied in the data set Massive Atomic Diversity"}, "values": {"host_band_gap_eV": 1.12, "stable_charges": [1, 0, -1], "transition_levels": [{"charges": "+1/0", "above_valence_band_eV": 0.58, "below_conduction_band_eV": 0.54}, {"charges": "0/-1", "above_valence_band_eV": 0.96, "below_conduction_band_eV": 0.16}]}, "ground_state": {"method": "r²SCAN", "program": "our DFT code", "energy_above_hull_meV_per_atom": 0, "magnetic_order": "none"}, "notes_on_the_results": {"notes": ["VASP then ran HSE06 on three of the defect's structures and on the perfect cell, with the atoms held. Those are the states that were stable in r²SCAN or might become so, and the hybrid hasn't tested any other charge. The valence-band top is the perfect cell's highest level, moved by r²SCAN's step from its k-point to the true top, and the gap of 1.1 eV is HSE06's by our DFT code. These values leave out spin–orbit coupling, which narrows the ground state's gap by 0.03 eV.", "As the Fermi level rises through the gap, the defect's charge goes from +1 to 0, then −1. (+1/0) lies 0.58 eV above the valence-band top and 0.54 eV below the conduction-band bottom. (0/−1) lies 0.96 eV above the valence-band top and 0.16 eV below the conduction-band bottom.", "Counting from the valence-band top, the study from r²SCAN's energies, in the same gap, has (+1/0) at 0.66 eV; (0/−1) at 0.96 eV.", "At a charge of +1, it has 3 Os at 2.62 to 2.68 Å and 1 Te at 3.10 Å, where Te had 3 Os at 2.65 Å and 1 Te at 2.92 Å. At a charge of 0, with one unpaired electron and 48% of the atoms' spin on one Te and one Os, it has 3 Os at 2.64 to 2.67 Å and 1 Te at 3.19 Å, where Te had 3 Os at 2.65 Å and 1 Te at 2.92 Å. At a charge of −1, it has 3 Os at 2.65 Å, where Te had 3 Os at 2.65 Å and 1 Te at 2.92 Å (of which 1 Te is now 3.24 Å away), and lies 0.3 Å off the site.", "At a charge of −1 the extra electrons spread widely from each of the search's usual starting structures that settled in PBEsol, whose conduction band lies too low. So four distorted starting structures were relaxed again at a k-point where that band lies 0.44 eV higher. The lowest structure that kept those electrons localised was relaxed in r²SCAN at the usual k-point, and kept them there too.", "The remaining notes are on the crystal's structure and ground state.", "Without spin–orbit coupling, a narrow gap in r²SCAN of a compound of Sb, Te, Hg or Tl can be too wide as well as too narrow."], "on_the_method": {"known_error": "Twenty donors' levels were 0.13 eV from measured ones on average, but the eight deeper than 0.1 eV were 0.3 off and the worst 1.2."}}, "run_times": {"this_property": ["Our DFT code, r²SCAN single point (6 atoms, 72 k-points): 5 s on 4 vCPUs (AMD EPYC).", "Our DFT code, HSE06 single point with band energies (6 atoms, 128 k-points, bands at 6 k-points): 76 s on 16 vCPUs (Intel Xeon).", "Our DFT code, HSE06 single point (6 atoms, 128 k-points): 75 s on 16 vCPUs (Intel Xeon).", "Our DFT code, r²SCAN single point with band energies (6 atoms, 180 k-points, bands at 4 k-points): 7 s on 4 vCPUs (AMD EPYC).", "Our DFT code, r²SCAN DFPT Γ-point phonons, permittivity and Born charges with their ground state (6 atoms, 160 k-points, further k-points of its own for the field's response): 35 s on 16 vCPUs (AMD EPYC).", "pydefect, finite-size charge corrections, 14 runs: 2 to 4 s each on 4 vCPUs, summing to 44 s.", "Its runs, timed or not, include those on the perfect crystal, and the semilocal search for the defect's structures."]}}